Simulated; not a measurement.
{"material": "R3m NiS(11-20) on Pa-3 CuS₂(100)", "family": "joints between two conductors", "design": {"substrate": "CuS2", "film": "NiS", "fit": 1}, "method": "One abrupt interface between two stoichiometric slabs in vacuum, at 0 K, with the film strained to the substrate. Indices are on the axes of each space group's standard setting. Each crystal was relaxed beforehand in r²SCAN+rVV10 in VASP. The learned potential PET-MAD ranked its faces and endings, and with D3 chose the arrangement, and but for magnetic metals and some other magnets set the film's thinning and inner displacements and each slab's far face, which DFT holds as they are. r²SCAN+rVV10 in our DFT code (PAW, 480 eV, dipole correction) relaxed up to 6 Å on each side of the interface, and the same atoms of each slab alone, for up to three pairs of endings. The values are those of the pair with the highest work of separation less the cost of its two cuts, which is the potential's less what the bare slabs gain in DFT.", "check_against_measurements": {"summary": "The works were compared with published values for 30 pairs. The 6 pairs of solid elements, whose values rest on estimated surface energies, were 0.27 J/m² off (root mean square), but the 24 of a metal on a carbide, nitride or boride, mostly measured as liquid drops and then raised by 28% (the median by which the solid metals' calculated surface energies exceed their liquids' measured surface tensions), were 1.3 J/m² too high on average, and their differences hardly beat predicting none (1.15 against 1.26 J/m²). The work functions of 41 faces, nearly all of elements, were 0.31 eV off, and 0.11 eV too low on average. Works between other compounds, and the distance, are unchecked. About a fifth of the library was added after this comparison: most of its magnets, ordered alloys and semimetals, every crystal of over 24 atoms, and those with Pr, Nd or a noble gas.", "properties": {"work of separation": {"bar": "missed, with an error in a change of 1.18 J/m², against a bar of 0.45 and 1.44 for predicting no change", "least_change_taken_as_resolved": "1.45 J/m²"}, "contact potential": {"bar": "missed, with an error in a change of 0.41 eV, against a bar of 0.30 and 0.82 for predicting no change", "least_change_taken_as_resolved": "0.45 eV"}}}, "warnings": ["Nothing tests how far the two crystals would react in time, or whether this interface could be grown. Other faces, endings or oxygen contents can give very different values."], "caution": "Some of these results are doubtful; see the notes after them.", "substrate": {"formula": "CuS2", "space_group": "Pa-3", "lattice_lengths_A": [5.761, 5.761, 5.761], "face": "(100)", "cells_in_the_ending": 1, "outer_planes_before_relaxing": "S₂, Cu₂ at 0.6 Å, S₂ at 1.2 Å, S₂ at 2.9 Å", "on_the_relaxed_bare_face": "each element's outermost atom lies at a depth of 0.0 Å for S and 0.7 Å for Cu", "bare_work_function_eV": 5.29}, "film": {"formula": "NiS", "space_group": "R3m", "lattice_lengths_A": [9.471, 9.471, 3.118], "face": "(11-20)", "cells_in_the_ending": 1, "outer_planes_before_relaxing": "S, Ni at 0.3 Å, NiS at 1.6 Å, Ni at 2.8 Å", "on_the_relaxed_bare_face": "each element's outermost atom lies at a depth of 0.0 Å for S and 0.5 Å for Ni", "note": "The lattice lengths are the unstrained crystal's, and the bare levels the strained film's.", "bare_work_function_eV": 5.35}, "fit": "6 cells of NiS(11-20) on 3 of CuS₂(100), with [1-102] along [010], in 99.6 Å² and 180 atoms; the film is strained by +0.9% and −3.6% in the plane and +1.4% along its normal", "values": {"work_of_separation_J_per_m2": 0.47, "shortest_distance_across_A": 2.18, "contact_potential_eV": 0.06}, "standard_errors": {}, "definitions": {"work_of_separation_J_per_m2": "The energy to part the interface into two relaxed slabs, with the film still strained.", "shortest_distance_across_A": "The shortest distance between an atom of the substrate and one of the film.", "contact_potential_eV": "The film's work function less the substrate's, on the bare faces that join."}, "search": ["the learned potential PET-MAD, with D3's dispersion, relaxed 48 placings of 3 pairs of endings, and has a work of separation of 0.63 J/m² for this one", "CuS₂ ends, before relaxing and in one cell of its face, in S₂, Cu₂ at 0.6 Å, S₂ at 1.2 Å, S₂ at 2.9 Å", "NiS ends, before relaxing and in one cell of its face, in S, Ni at 0.3 Å, NiS at 1.6 Å, Ni at 2.8 Å"], "other_endings": ["in the same DFT with NiS ending in NiS, Ni at 1.2 Å, S at 1.6 Å, which ranks 0.08 J/m² behind: contact potential +0.33 eV and work of separation 0.53 J/m², with a bare work function of 5.62 eV for NiS and S–S nearest across (its joined cell's furthest atom, of S, moved 1.74 Å; less sure, for a rearranged joined cell and a rearranged bare slab)", "in the same DFT with NiS ending in Ni, S at 0.3 Å, S at 1.9 Å, Ni at 2.2 Å, which ranks 0.24 J/m² behind: contact potential +0.31 eV and work of separation 0.47 J/m², with a bare work function of 5.60 eV for NiS and Ni–S nearest across (its joined cell's furthest atom, of Ni, moved 1.33 Å; less sure, for a rearranged joined cell and a rearranged bare slab)"], "bonding": "shortest distance across 2.18 Å (S–S, the film's atom first); contacts within 1.17 times their covalent radii and 0.7 Å of both atoms' shortest: S–S 1.0 per nm² at 2.18 Å, Ni–S 4.0 per nm² at 2.29–2.33 Å, S–Cu 1.0 per nm² at 2.70 Å", "structure": {"cell_A": [[5.761, 0.0, 0.0], [0.0, 17.282, 0.0], [0.0, 0.0, 38.4]], "symbols": "S S Cu Cu S S S S Cu Cu S S S S Cu Cu S S S S Cu Cu S S S S Cu Cu S S S S Cu Cu S S S S Cu Cu S S S S Cu Cu S S S S Cu Cu S S S S Cu Cu S S S S Cu Cu S S S S Cu Cu S S S Ni Ni S Ni S S Ni Ni S Ni S S Ni Ni S Ni S S Ni Ni S Ni S S Ni Ni S Ni S S Ni Ni S Ni S S Ni Ni S Ni S S Ni Ni S Ni S S Ni Ni S Ni S S Ni Ni S Ni S S Ni Ni S Ni S S Ni Ni S Ni S S Ni Ni S Ni S S Ni Ni S Ni S S Ni Ni S Ni S S Ni Ni S Ni S S Ni Ni S Ni S S Ni Ni S Ni S", "substrate_atoms": 72, "positions_from_the_learned_potential_A": [[3.49, 3.61, 6.81], [5.15, 0.73, 6.8], [5.65, 2.95, 7.6], [2.98, 0.07, 7.6], [2.28, 2.37, 7.87], [0.6, 5.25, 7.87], [3.48, 5.16, 9.78], [5.16, 2.27, 9.78], [0.02, 17.28, 10.28], [2.85, 2.88, 10.28], [2.29, 0.59, 10.9], [0.59, 3.47, 10.9], [3.5, 3.45, 12.63], [5.13, 0.57, 12.62], [0.01, 2.86, 13.25], [2.84, 17.25, 13.23], [2.31, 2.25, 13.78], [0.67, 5.16, 13.81], [3.66, 5.23, 15.62], [5.23, 2.31, 15.64], [5.56, 17.23, 15.91], [2.97, 3.02, 15.88], [1.89, 0.48, 16.68], [0.83, 3.46, 16.72], [3.49, 9.37, 6.81], [5.15, 6.49, 6.8], [5.65, 8.71, 7.6], [2.98, 5.83, 7.6], [2.28, 8.13, 7.87], [0.6, 11.01, 7.87], [3.48, 10.92, 9.78], [5.16, 8.03, 9.78], [0.02, 5.76, 10.28], [2.85, 8.64, 10.28], [2.29, 6.35, 10.9], [0.59, 9.23, 10.9], [3.52, 9.27, 12.68], [5.23, 6.32, 12.65], [0.03, 8.61, 13.17], [2.95, 5.76, 13.25], [2.38, 8.02, 13.79], [0.63, 10.92, 13.72], [3.98, 10.89, 17.05], [5.37, 8.06, 15.53], [0.2, 5.76, 16.16], [3.09, 8.41, 16.04], [2.48, 6.32, 16.91], [0.96, 9.31, 16.36], [3.49, 15.13, 6.81], [5.15, 12.25, 6.8], [5.65, 14.47, 7.6], [2.98, 11.59, 7.6], [2.28, 13.89, 7.87], [0.6, 16.77, 7.87], [3.48, 16.68, 9.78], [5.16, 13.79, 9.78], [0.02, 11.52, 10.28], [2.85, 14.4, 10.28], [2.29, 12.11, 10.9], [0.59, 14.99, 10.9], [3.44, 14.97, 12.64], [5.16, 12.11, 12.61], [5.72, 14.37, 13.21], [2.85, 11.53, 13.05], [2.27, 13.76, 13.77], [0.53, 16.64, 13.75], [3.3, 16.65, 15.64], [5.11, 13.73, 15.55], [0.14, 11.52, 15.85], [2.85, 14.39, 16.0], [2.42, 12.2, 16.73], [0.44, 14.96, 16.74], [0.53, 9.54, 31.6], [4.36, 8.57, 31.05], [0.62, 7.94, 29.9], [2.77, 7.48, 29.96], [4.37, 8.64, 28.59], [0.62, 9.47, 28.29], [2.53, 6.59, 26.71], [1.47, 8.64, 26.35], [3.51, 7.92, 25.09], [0.88, 10.4, 25.09], [1.47, 8.64, 23.83], [2.52, 6.57, 23.47], [0.59, 9.44, 21.93], [4.34, 8.58, 21.64], [0.61, 7.84, 20.38], [2.77, 7.48, 20.3], [4.36, 8.58, 19.17], [0.62, 9.44, 18.86], [1.49, 12.42, 31.6], [5.32, 11.45, 31.05], [1.58, 10.82, 29.9], [3.73, 10.36, 29.96], [5.33, 11.52, 28.59], [1.58, 12.35, 28.29], [3.49, 9.47, 26.71], [2.43, 11.52, 26.35], [4.47, 10.8, 25.09], [1.84, 13.28, 25.09], [2.43, 11.52, 23.83], [3.49, 9.46, 23.5], [1.55, 12.38, 21.93], [5.3, 11.56, 21.53], [1.57, 10.83, 20.34], [3.71, 10.34, 20.4], [5.19, 11.32, 19.02], [1.42, 12.42, 18.76], [2.45, 15.3, 31.6], [0.51, 14.33, 31.05], [2.54, 13.7, 29.9], [4.69, 13.24, 29.96], [0.53, 14.4, 28.59], [2.54, 15.23, 28.29], [4.45, 12.35, 26.71], [3.39, 14.4, 26.35], [5.43, 13.68, 25.09], [2.8, 16.16, 25.09], [3.39, 14.4, 23.83], [4.44, 12.35, 23.46], [2.57, 15.23, 21.88], [0.53, 14.4, 21.48], [2.57, 13.68, 20.26], [4.71, 13.24, 20.11], [0.61, 14.45, 18.93], [2.75, 15.29, 18.7], [3.41, 0.9, 31.6], [1.48, 17.21, 31.05], [3.5, 16.58, 29.9], [5.65, 16.12, 29.96], [1.49, 17.28, 28.59], [3.5, 0.83, 28.29], [5.41, 15.23, 26.71], [4.35, 17.28, 26.35], [0.63, 16.56, 25.09], [3.76, 1.76, 25.09], [4.35, 17.28, 23.83], [5.42, 15.22, 23.45], [3.52, 0.84, 21.92], [1.53, 17.25, 21.47], [3.63, 16.6, 20.31], [0.02, 16.16, 20.21], [1.76, 0.02, 18.87], [3.83, 0.92, 18.76], [4.37, 3.78, 31.6], [2.44, 2.81, 31.05], [4.46, 2.18, 29.9], [0.85, 1.72, 29.96], [2.45, 2.88, 28.59], [4.46, 3.71, 28.29], [0.61, 0.82, 26.71], [5.31, 2.87, 26.35], [1.59, 2.16, 25.09], [4.72, 4.64, 25.09], [5.31, 2.87, 23.83], [0.62, 0.82, 23.46], [4.44, 3.74, 21.92], [2.44, 2.92, 21.54], [4.56, 2.27, 20.3], [0.93, 1.73, 20.26], [2.47, 2.72, 19.03], [4.32, 3.81, 18.63], [5.33, 6.66, 31.6], [3.4, 5.69, 31.05], [5.42, 5.06, 29.9], [1.81, 4.6, 29.96], [3.41, 5.76, 28.59], [5.42, 6.59, 28.29], [1.57, 3.7, 26.71], [0.51, 5.76, 26.35], [2.55, 5.04, 25.09], [5.68, 7.52, 25.09], [0.51, 5.75, 23.83], [1.57, 3.7, 23.46], [5.38, 6.54, 21.93], [3.36, 5.71, 21.52], [5.37, 5.05, 20.23], [1.78, 4.57, 20.12], [3.31, 5.76, 18.96], [5.35, 6.65, 18.61]], "relaxed_positions_A": [[3.49, 3.61, 6.81], [5.15, 0.73, 6.8], [5.65, 2.95, 7.6], [2.98, 0.07, 7.6], [2.28, 2.37, 7.87], [0.6, 5.25, 7.87], [3.48, 5.16, 9.78], [5.16, 2.27, 9.78], [0.02, 17.28, 10.28], [2.85, 2.88, 10.28], [2.29, 0.59, 10.9], [0.59, 3.47, 10.9], [3.49, 3.45, 12.62], [5.16, 0.57, 12.61], [0.01, 2.87, 13.25], [2.87, 17.26, 13.23], [2.32, 2.25, 13.78], [0.66, 5.15, 13.8], [3.66, 5.23, 15.64], [5.23, 2.32, 15.62], [5.58, 17.22, 15.94], [2.96, 2.99, 15.92], [1.92, 0.51, 16.68], [0.83, 3.47, 16.7], [3.49, 9.37, 6.81], [5.15, 6.49, 6.8], [5.65, 8.71, 7.6], [2.98, 5.83, 7.6], [2.28, 8.13, 7.87], [0.6, 11.01, 7.87], [3.48, 10.92, 9.78], [5.16, 8.03, 9.78], [0.02, 5.76, 10.28], [2.85, 8.64, 10.28], [2.29, 6.35, 10.9], [0.59, 9.23, 10.9], [3.5, 9.26, 12.65], [5.23, 6.3, 12.62], [0.02, 8.6, 13.15], [2.95, 5.75, 13.23], [2.38, 8.0, 13.76], [0.62, 10.92, 13.71], [3.99, 10.91, 17.13], [5.34, 8.08, 15.48], [0.21, 5.76, 16.18], [3.05, 8.46, 16.0], [2.47, 6.34, 16.91], [0.94, 9.36, 16.27], [3.49, 15.13, 6.81], [5.15, 12.25, 6.8], [5.65, 14.47, 7.6], [2.98, 11.59, 7.6], [2.28, 13.89, 7.87], [0.6, 16.77, 7.87], [3.48, 16.68, 9.78], [5.16, 13.79, 9.78], [0.02, 11.52, 10.28], [2.85, 14.4, 10.28], [2.29, 12.11, 10.9], [0.59, 14.99, 10.9], [3.43, 14.97, 12.64], [5.15, 12.12, 12.58], [5.73, 14.37, 13.21], [2.85, 11.54, 13.06], [2.26, 13.76, 13.78], [0.55, 16.64, 13.76], [3.32, 16.65, 15.65], [5.11, 13.73, 15.54], [0.05, 11.51, 15.83], [2.83, 14.41, 16.02], [2.41, 12.24, 16.81], [0.43, 14.97, 16.75], [0.54, 9.57, 31.61], [4.37, 8.6, 31.07], [0.63, 7.97, 29.91], [2.78, 7.51, 29.98], [4.38, 8.67, 28.6], [0.64, 9.5, 28.31], [2.54, 6.62, 26.73], [1.48, 8.67, 26.37], [3.52, 7.95, 25.11], [0.89, 10.43, 25.11], [1.48, 8.67, 23.85], [2.53, 6.61, 23.49], [0.58, 9.47, 21.99], [4.34, 8.6, 21.68], [0.62, 7.88, 20.45], [2.77, 7.49, 20.31], [4.39, 8.61, 19.23], [0.68, 9.45, 18.91], [1.5, 12.46, 31.61], [5.33, 11.48, 31.07], [1.59, 10.85, 29.91], [3.74, 10.39, 29.98], [5.34, 11.55, 28.6], [1.6, 12.38, 28.31], [3.5, 9.5, 26.73], [2.44, 11.55, 26.37], [4.48, 10.83, 25.11], [1.85, 13.31, 25.11], [2.44, 11.55, 23.85], [3.5, 9.49, 23.52], [1.56, 12.41, 21.95], [5.31, 11.59, 21.56], [1.58, 10.82, 20.4], [3.73, 10.35, 20.44], [5.21, 11.34, 19.06], [1.46, 12.42, 18.76], [2.46, 15.34, 31.61], [0.53, 14.36, 31.07], [2.55, 13.73, 29.91], [4.7, 13.27, 29.98], [0.54, 14.43, 28.6], [2.56, 15.26, 28.31], [4.46, 12.38, 26.73], [3.4, 14.43, 26.37], [5.44, 13.71, 25.11], [2.81, 16.19, 25.11], [3.4, 14.43, 23.85], [4.46, 12.39, 23.49], [2.57, 15.26, 21.91], [0.53, 14.44, 21.51], [2.58, 13.71, 20.3], [4.72, 13.26, 20.15], [0.61, 14.44, 18.98], [2.76, 15.3, 18.73], [3.43, 0.93, 31.61], [1.49, 17.24, 31.07], [3.51, 16.61, 29.91], [5.66, 16.15, 29.98], [1.5, 17.31, 28.6], [3.52, 0.86, 28.31], [5.42, 15.26, 26.73], [4.36, 17.31, 26.37], [0.64, 16.59, 25.11], [3.77, 1.79, 25.11], [4.36, 17.31, 23.85], [5.43, 15.26, 23.47], [3.52, 0.86, 21.95], [1.52, 17.27, 21.51], [3.62, 16.6, 20.34], [0.01, 16.17, 20.21], [1.76, 0.03, 18.92], [3.82, 0.94, 18.79], [4.39, 3.81, 31.61], [2.45, 2.84, 31.07], [4.47, 2.21, 29.91], [0.86, 1.75, 29.98], [2.46, 2.91, 28.6], [4.48, 3.74, 28.31], [0.62, 0.86, 26.73], [5.32, 2.91, 26.37], [1.6, 2.19, 25.11], [4.73, 4.67, 25.11], [5.32, 2.91, 23.85], [0.63, 0.85, 23.48], [4.43, 3.75, 21.94], [2.44, 2.9, 21.57], [4.55, 2.27, 20.34], [0.93, 1.73, 20.26], [2.5, 2.76, 19.08], [4.35, 3.84, 18.64], [5.35, 6.69, 31.61], [3.41, 5.72, 31.07], [5.43, 5.09, 29.91], [1.82, 4.63, 29.98], [3.42, 5.79, 28.6], [5.44, 6.62, 28.31], [1.58, 3.74, 26.73], [0.52, 5.79, 26.37], [2.56, 5.07, 25.11], [5.69, 7.55, 25.11], [0.52, 5.79, 23.85], [1.58, 3.73, 23.48], [5.4, 6.55, 21.95], [3.37, 5.74, 21.54], [5.37, 5.06, 20.28], [1.78, 4.59, 20.17], [3.32, 5.77, 19.01], [5.36, 6.68, 18.65]], "largest_force_eV_per_A": 0.023}, "notes_on_the_results": {"warnings": ["The joined cell has rearranged, moving an atom of S in CuS₂ by 1.7 Å, and another search could end elsewhere."]}, "run_times": ["structure search with the learned potential PET-MAD and D3 (180 atoms): 377 s on 16 vCPUs (Intel Xeon).", "r²SCAN+rVV10 relaxation of a slab in our DFT code, 7 runs (72 to 180 atoms): 63 to 1,209 s each on 16 vCPUs (AMD EPYC, Intel Xeon).", "r²SCAN+rVV10 single point of a slab in our DFT code, 7 runs (72 to 180 atoms): 32 to 733 s each on 16 vCPUs (AMD EPYC, Intel Xeon)."]}